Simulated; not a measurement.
{"formula": "WMo5", "space_group": "C2/m", "property": "orbital make-up of the electronic states", "method": {"name": "r²SCAN, with Löwdin's projections of the states", "program": "our DFT code", "known_error": "In our tests on 61 crystals, our DFT code and VASP agreed within 0.05 eV on a centre and 1 point on a share nine times in ten, but another choice of orbitals often changes a share by 10 to 60% of itself, and typically moves a centre by 0.1 eV, or by 0.3 for an early metal's d and 0.7 for a metal's p."}, "notes": ["Our DFT code projects the states on free atoms' orbitals, made orthogonal by Löwdin's method, and our own script averages over energy, so counts and shares are approximate.", "A shell's centre is the mean energy of the middle 80% of its filled states, over all its element's atoms, and its marks are the means around their 10% and 90% points. Its count includes its share of the bonds, so a formally empty shell has one too.", "Energies are from the Fermi level, and states are counted down to −17 eV. A shell may have gaps between its marks, so its centre is a mean and needn't be a level. Weight in a distant band can pull a mark far out, and the centre too.", "Densities of states are of both spins, and are converged to about 5%, except beside narrow peaks and in dips. Those at the Fermi level are averaged over about 0.1 eV, so beside a steep edge they take in its tail.", "The rest of the states lies in shells that aren't named, such as most elements' outer s, or in no orbital, as between the atoms. Most metals' empty p shells aren't projected on, so their neighbours' counts and shares take in part of that weight.", "These states are calculated without spin–orbit coupling, which would split W 5d."], "values": {"filled_shells": {"W 5d": {"electrons_per_atom": 4.8, "centre_eV": -3.1, "lower_mark_eV": -4.9, "upper_mark_eV": -1.2}, "Mo 4d": {"electrons_per_atom": 5.2, "centre_eV": -3.01, "lower_mark_eV": -4.9, "upper_mark_eV": -1.2}}, "states_at_the_fermi_level_per_eV_per_atom": 0.53, "mean_states_per_eV_per_atom_in_ranges_from_the_fermi_level": {"−1.5 to 0 eV": 0.54, "−0.3 to 0 eV": 0.48, "0 to 0.3 eV": 0.59, "0 to 1.5 eV": 0.91}, "shares_at_the_fermi_level_percent": {"Mo 4d": 75, "W 5d": 12, "the rest": 12}, "states_at_the_fermi_level_per_eV_per_atom_of_its_element": {"W 5d": 0.39, "Mo 4d": 0.48}}, "structure": {"cell": {"a": 9.973, "b": 3.153, "c": 6.307, "beta": 108.43}, "sites": [["W", "2a", 0, 0, 0], ["Mo", "2c", 0, 0, 0.5], ["Mo", "4i", 0.333, 0, 0.1667], ["Mo", "4i", 0.3336, 0, 0.6666]], "relaxed_in": "r²SCAN", "starting_structure": "a calculated one from the Alexandria database"}, "ground_state": {"method": "r²SCAN", "program": "our DFT code", "energy_above_hull_meV_per_atom": 6, "magnetic_order": "none"}, "notes_on_the_results": {"notes": ["Within 1.5 eV of the Fermi level the density of states, per eV and atom and averaged over about 0.1 eV, is highest (1.24) at the upper end of that range. Within 1.5 eV of the Fermi level it is lowest (0.44) at −0.60 eV."]}, "run_times": {"this_property": ["Our DFT code, r²SCAN single point with density of states (6 atoms, 864 k-points, 5,324-point k-mesh for the density of states): 24 s on 16 vCPUs (AMD EPYC)."]}}